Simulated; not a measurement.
{"material": "amorphous SiO₂/largely crystalline HfO₂ with an oxide layer of Li, at 3.6×10¹⁴ cations/cm²", "family": "thinner and thicker dipole layers between amorphous silica and largely crystalline hafnia", "design": {"dopant": "Li", "codopant": null, "share": 50, "cations": 4}, "added_cations_1e14_per_cm2": {"Li": 3.63}, "method": "Learned potentials made this structure. NEP89 quenched the two films, and PET-MAD relaxed them, and then, with every mass set to 25 u, melted the middle of the stack at 5000 K, held it at 3200 K for 4.5 ps, cooled it to 1400 K in 9 ps and then to 100 K, and relaxed it. r²SCAN at 500 eV (PAW, Γ point, dipole correction) then relaxed it for up to 12 steps, towards 0.12 eV/Å. Atoms tagged 0 stayed where the potentials put them, and those tagged 2 moved as one body. The undoped stacks' and crystalline oxides' values were calculated beforehand in the DFT code, with the same PAW files. A threshold shift is the vacuum step of a blank, which is the same stack with a layer of HfO₂, less this stack's. The blank's layer has as many cations as this one. What HSE06 adds to the blank is taken from a blank with eight. No cell was tested for whether bonds still join the silica to the hafnia.", "check_against_measurements": "At this dose the method failed its check. With La, Al and Y, mean shifts from the blank were 0.165 V off, where predicting no shift gives 0.166, though the three came out in the measured order. From the stack with no layer, which wasn't the check's zero, they were 0.05 V off. The measured values were interpolated or scaled from other doses, and the other elements and quantities are unchecked at this one. No measured shift was compared for Li.", "limits": "There is no silicon channel, gate metal or fixed charge, and the layer was put at the interface by hand. The potentials have no explicit long-range electrostatics. PET-MAD's energies favour large dipoles more than r²SCAN's do, so it probably exaggerates differences between layers. The slab's free faces can set its gap. The melt's height is fixed by an assumed volume for each oxide, which the added thickness mostly repeats.", "note": "This is one small glass. Its step scatters from glass to glass by 0.6 to 1.2 V, depending on the layer, so only the mean of many is a prediction. A state's shares are as the DFT code divides it among the atoms, and another division would give other shares.", "zero_of_the_shifts": "The blank only adds HfO₂ to HfO₂, which should shift nothing, yet its vacuum step lies 0.21 ± 0.05 V from that of the stack with no layer, for an unknown cause. So the zero of these shifts is unsure by about that much, and those from the blank were mostly more negative than the measured ones.", "threshold_shift_of_all_cells_V": {"mean": -0.721, "standard_error": 0.085, "cells": 127, "mean_from_the_stack_with_no_layer": -0.509}, "r2SCAN": {"vacuum_step_hafnia_less_silica_eV": -0.557, "slab_gap_eV": 4.165, "highest_filled_state_shares": {"O": 0.93, "Si": 0.06, "Hf": 0.0, "Li": 0.02}, "lowest_empty_state_shares": {"O": 0.4, "Si": 0.0, "Hf": 0.6, "Li": 0.0}, "threshold_shift_V": -0.89, "largest_force_left_eV_per_angstrom": 0.093, "dopants": {"Li": {"effective_coordination_number": 2.62, "oxygen_bond_angstrom": 1.928, "share_of_its_oxygens_on_Si": 0.55, "share_of_its_oxygens_on_Hf": 0.55}}, "Si_O_Si_bridges": 43, "oxygens_on_one_Si": 10, "O_O_bonds": 0}, "structure_from_the_learned_potentials": {"cell_angstrom": [10.5, 10.5, 27.0], "elements": "O Si O O O O Si O O O Si O O Si O O Si Si Si O O Si O O O Si Si O Si O O O Si O O Si Si O O Si O Si O Si O O O O Si Si O O Si O O Si O O Si O O O O O O O Si O O O Si O O O Hf O O O O O Hf O O Hf O O Hf O O O Hf O O O Hf O O O Hf O Hf O O O O O O O O O O O Hf O O Hf Hf Hf O O Hf O O Hf Hf Hf Hf Hf Hf Hf O O O Hf Hf Hf O O O O O O Hf O Li O Li Li Li O", "tags": "010010001011001101110100101100110100100110001000000100100001011101101111112212221112112212212112212111222112122222112122222121222111111121111212111111", "positions_angstrom": [[7.891, 5.193, 6.484], [9.348, 1.833, 10.587], [6.822, 0.282, 8.214], [1.609, 0.13, 8.165], [1.882, 1.538, 10.42], [0.536, 1.276, 6.043], [8.693, 3.921, 7.149], [8.406, 7.182, 8.186], [2.449, 9.534, 11.449], [0.491, 7.145, 8.078], [8.936, 4.622, 10.265], [7.841, 1.793, 10.021], [2.058, 3.404, 5.535], [9.74, 7.282, 9.124], [9.91, 5.931, 10.148], [6.898, 8.999, 10.288], [4.563, 2.6, 8.423], [1.754, 5.478, 14.213], [3.216, 5.064, 11.719], [7.474, 4.798, 10.917], [5.439, 8.671, 7.918], [10.012, 1.159, 13.363], [3.94, 5.146, 5.396], [1.858, 6.798, 5.805], [2.898, 5.59, 10.16], [4.308, 0.776, 6.094], [6.072, 5.592, 10.998], [9.732, 0.818, 11.778], [6.03, 9.64, 9.068], [7.02, 7.79, 6.012], [5.017, 9.177, 12.204], [3.874, 1.398, 12.341], [7.302, 1.797, 8.48], [9.913, 8.546, 10.005], [4.41, 7.724, 5.65], [0.564, 7.515, 6.482], [6.534, 8.545, 11.816], [9.622, 7.086, 5.854], [4.414, 2.258, 5.346], [3.133, 2.223, 11.191], [8.308, 0.394, 16.218], [1.221, 1.483, 8.967], [6.127, 2.892, 8.521], [3.434, 6.524, 6.132], [4.837, 4.948, 11.847], [3.928, 3.719, 7.468], [5.436, 10.142, 5.737], [4.317, 1.161, 7.686], [8.194, 6.815, 6.605], [3.628, 3.622, 5.88], [8.135, 2.38, 7.196], [2.677, 4.19, 14.698], [0.884, 2.815, 6.464], [3.536, 6.479, 7.742], [10.144, 1.427, 9.242], [1.424, 10.497, 6.543], [8.848, 4.271, 8.709], [2.868, 0.084, 5.806], [5.616, 8.594, 6.301], [9.68, 3.389, 11.012], [0.703, 9.109, 6.224], [6.434, 6.934, 11.791], [2.559, 3.607, 11.831], [4.72, 10.247, 9.876], [10.112, 3.799, 6.375], [4.053, 2.687, 9.934], [4.006, 6.485, 9.286], [1.507, 2.741, 7.98], [5.475, 5.817, 9.491], [8.986, 2.362, 13.75], [3.87, 9.272, 10.907], [4.009, 7.851, 10.099], [0.275, 2.944, 16.078], [6.719, 8.793, 17.908], [10.123, 0.664, 20.125], [8.375, 10.048, 19.838], [10.033, 0.954, 17.997], [6.623, 9.726, 21.65], [8.374, 7.324, 19.646], [8.37, 2.075, 19.638], [9.391, 3.885, 14.868], [5.325, 3.862, 16.84], [1.924, 6.38, 15.583], [4.872, 8.579, 21.227], [1.686, 0.379, 15.91], [6.432, 1.186, 17.939], [1.371, 8.58, 21.231], [1.371, 4.802, 19.84], [10.33, 8.605, 17.106], [4.872, 10.049, 19.835], [8.372, 3.326, 21.224], [7.97, 7.895, 15.607], [8.373, 4.8, 19.838], [2.498, 6.002, 12.839], [8.335, 7.671, 17.584], [3.123, 2.033, 21.594], [3.127, 7.284, 21.603], [9.723, 10.328, 14.275], [6.622, 5.913, 20.129], [3.648, 0.391, 17.953], [4.668, 0.357, 13.859], [7.918, 5.241, 14.581], [4.87, 4.801, 19.839], [6.619, 7.285, 21.598], [6.621, 2.034, 21.592], [2.826, 5.785, 18.027], [10.114, 6.232, 17.995], [4.868, 7.326, 19.643], [3.06, 8.319, 17.394], [4.87, 2.075, 19.638], [10.118, 2.032, 21.597], [1.372, 10.05, 19.838], [3.122, 0.664, 20.123], [1.369, 7.328, 19.648], [5.357, 9.597, 15.546], [8.253, 1.877, 17.551], [8.374, 8.578, 21.229], [1.393, 7.216, 17.484], [3.121, 9.726, 21.651], [1.368, 2.077, 19.641], [4.871, 3.326, 21.224], [10.124, 9.725, 21.654], [10.119, 7.283, 21.606], [10.382, 10.38, 16.297], [10.122, 5.916, 20.132], [4.772, 9.207, 17.536], [1.37, 3.328, 21.226], [6.624, 0.662, 20.123], [3.121, 5.916, 20.131], [7.378, 9.711, 14.872], [7.534, 8.785, 13.039], [8.09, 3.531, 16.514], [6.492, 0.688, 13.767], [6.692, 5.19, 16.157], [3.591, 4.992, 16.411], [4.576, 2.024, 17.344], [6.621, 4.474, 21.652], [7.107, 6.065, 17.846], [1.014, 1.722, 13.587], [2.852, 3.086, 17.135], [5.023, 6.116, 15.665], [10.121, 4.473, 21.654], [1.991, 2.218, 15.265], [3.12, 4.474, 21.654], [1.209, 5.537, 9.303], [4.093, 1.612, 15.328], [8.051, 6.987, 13.881], [0.648, 9.433, 11.002], [1.209, 3.146, 18.063], [0.224, 5.106, 13.982]]}, "structure_after_r2SCAN": {"cell_angstrom": [10.5, 10.5, 27.0], "elements": "O Si O O O O Si O O O Si O O Si O O Si Si Si O O Si O O O Si Si O Si O O O Si O O Si Si O O Si O Si O Si O O O O Si Si O O Si O O Si O O Si O O O O O O O Si O O O Si O O O Hf O O O O O Hf O O Hf O O Hf O O O Hf O O O Hf O O O Hf O Hf O O O O O O O O O O O Hf O O Hf Hf Hf O O Hf O O Hf Hf Hf Hf Hf Hf Hf O O O Hf Hf Hf O O O O O O Hf O Li O Li Li Li O", "tags": "010010001011001101110100101100110100100110001000000100100001011101101111112212221112112212212112212111222112122222112122222121222111111121111212111111", "positions_angstrom": [[7.891, 5.193, 6.484], [9.364, 1.838, 10.532], [6.822, 0.282, 8.214], [1.609, 0.13, 8.165], [1.849, 1.554, 10.426], [0.536, 1.276, 6.043], [8.693, 3.921, 7.149], [8.406, 7.182, 8.186], [2.461, 9.516, 11.433], [0.491, 7.145, 8.078], [8.974, 4.623, 10.255], [7.843, 1.805, 10.016], [2.058, 3.404, 5.535], [9.74, 7.282, 9.124], [9.942, 5.93, 10.129], [6.925, 8.995, 10.251], [4.563, 2.6, 8.423], [1.841, 5.619, 14.055], [3.273, 5.073, 11.648], [7.516, 4.799, 10.911], [5.439, 8.671, 7.918], [10.123, 1.211, 13.232], [3.94, 5.146, 5.396], [1.858, 6.798, 5.805], [2.96, 5.546, 10.084], [4.308, 0.776, 6.094], [6.123, 5.603, 10.972], [9.787, 0.8, 11.681], [6.03, 9.64, 9.068], [7.02, 7.79, 6.012], [5.059, 9.177, 12.179], [3.873, 1.391, 12.299], [7.302, 1.797, 8.48], [9.908, 8.542, 10.009], [4.41, 7.724, 5.65], [0.564, 7.515, 6.482], [6.576, 8.555, 11.782], [9.622, 7.086, 5.854], [4.414, 2.258, 5.346], [3.114, 2.229, 11.182], [8.475, 0.54, 16.031], [1.221, 1.483, 8.967], [6.127, 2.892, 8.521], [3.434, 6.524, 6.132], [4.889, 4.939, 11.8], [3.928, 3.719, 7.468], [5.436, 10.142, 5.737], [4.317, 1.161, 7.686], [8.194, 6.815, 6.605], [3.628, 3.622, 5.88], [8.135, 2.38, 7.196], [2.788, 4.34, 14.516], [0.884, 2.815, 6.464], [3.536, 6.479, 7.742], [10.132, 1.443, 9.171], [1.424, 10.497, 6.543], [8.848, 4.271, 8.709], [2.868, 0.084, 5.806], [5.616, 8.594, 6.301], [9.728, 3.383, 10.969], [0.703, 9.109, 6.224], [6.476, 6.946, 11.763], [2.586, 3.637, 11.808], [4.722, 10.234, 9.868], [10.112, 3.799, 6.375], [4.036, 2.675, 9.921], [4.06, 6.482, 9.263], [1.507, 2.741, 7.98], [5.54, 5.838, 9.457], [9.077, 2.393, 13.624], [3.887, 9.254, 10.905], [4.036, 7.826, 10.109], [0.422, 3.046, 15.85], [6.929, 8.963, 17.665], [10.292, 0.853, 19.912], [8.544, 10.237, 19.625], [10.206, 1.134, 17.798], [6.792, 9.915, 21.437], [8.543, 7.514, 19.433], [8.54, 2.264, 19.426], [9.49, 3.973, 14.662], [5.485, 4.023, 16.609], [2.043, 6.542, 15.391], [5.041, 8.768, 21.014], [1.866, 0.512, 15.705], [6.601, 1.354, 17.731], [1.541, 8.769, 21.018], [1.54, 4.991, 19.628], [10.502, 8.766, 16.913], [5.041, 10.238, 19.622], [8.541, 3.515, 21.012], [8.13, 7.927, 15.416], [8.542, 4.989, 19.625], [2.574, 6.119, 12.672], [8.53, 7.797, 17.382], [3.293, 2.222, 21.381], [3.296, 7.474, 21.39], [9.896, 10.372, 14.138], [6.792, 6.102, 19.916], [3.816, 0.556, 17.753], [4.8, 0.391, 13.784], [8.02, 5.311, 14.317], [5.039, 4.99, 19.626], [6.788, 7.474, 21.385], [6.79, 2.223, 21.379], [3.001, 5.95, 17.815], [10.283, 6.382, 17.79], [5.038, 7.515, 19.43], [3.224, 8.476, 17.222], [5.039, 2.264, 19.425], [10.288, 2.221, 21.384], [1.541, 10.239, 19.625], [3.291, 0.853, 19.91], [1.538, 7.517, 19.435], [5.487, 9.695, 15.42], [8.419, 2.036, 17.344], [8.543, 8.767, 21.016], [1.56, 7.377, 17.277], [3.29, 9.915, 21.438], [1.538, 2.266, 19.428], [5.04, 3.515, 21.011], [10.293, 9.914, 21.441], [10.289, 7.472, 21.394], [10.56, 10.54, 16.128], [10.291, 6.105, 19.919], [4.933, 9.342, 17.442], [1.54, 3.517, 21.014], [6.793, 0.852, 19.91], [3.29, 6.105, 19.918], [7.502, 9.778, 14.784], [7.626, 8.836, 12.942], [8.254, 3.704, 16.33], [6.62, 0.719, 13.623], [6.834, 5.369, 15.927], [3.745, 5.138, 16.206], [4.739, 2.192, 17.137], [6.79, 4.663, 21.439], [7.262, 6.214, 17.639], [1.114, 1.815, 13.396], [3.003, 3.232, 16.926], [5.156, 6.276, 15.444], [10.291, 4.662, 21.441], [2.151, 2.342, 15.044], [3.289, 4.663, 21.441], [1.252, 5.589, 9.274], [4.263, 1.768, 15.143], [8.272, 7.077, 13.694], [0.646, 9.414, 11.02], [1.33, 3.254, 17.807], [0.317, 5.238, 13.816]]}, "run_times": ["melt and quench of 2 cells with the learned potential PET-MAD, 64 runs (150 atoms): 2,123 to 4,184 s each on 4 vCPUs (AMD EPYC, Intel Xeon).", "r²SCAN relaxation, 127 runs (150 atoms): 63 to 584 s each on 16 vCPUs (AMD EPYC, Intel Xeon).", "HSE06 single point, 4 runs (150 atoms): 293 to 664 s each on 16 vCPUs (AMD EPYC)."]}